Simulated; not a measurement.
{"material": "amorphous SiO₂/largely crystalline HfO₂ with an oxide layer of 50% Sr and 50% Y", "family": "dipole layers between amorphous silica and largely crystalline hafnia", "design": {"dopant": "Sr", "codopant": "Y", "share": 50}, "added_cations_1e14_per_cm2": {"Sr": 3.63, "Y": 3.63}, "method": "Learned potentials made this structure. NEP89 quenched the two films, and PET-MAD relaxed them, and then, with every mass set to 25 u, melted the middle of the stack at 5000 K, held it at 3200 K for 4.5 ps, cooled it to 1400 K in 9 ps and then to 100 K, and relaxed it. r²SCAN at 500 eV (PAW, Γ point, dipole correction) then relaxed it for up to 12 steps, towards 0.12 eV/Å. Atoms tagged 0 stayed where the potentials put them, and those tagged 2 moved as one body. The undoped stacks' and crystalline oxides' values were calculated beforehand in the DFT code, with the same PAW files. A threshold shift is the vacuum step of a blank, which is the same stack with a layer of HfO₂, less this stack's.", "check_against_measurements": "This method missed its check: for six elements, differences between mean shifts were 0.32 V off, where 0.25 was allowed and predicting no change gives 0.44. That supports a large change's direction, and not its size. The other quantities are unchecked. Measured with Sr alone, in other stacks: the most negative of five caps of unknown dose (Kirsch et al., Applied Physics Letters, 2008), whose shifts were 0.25 to 0.6 V in size (Sivasubramani et al., VLSI Symposium 2007). Measured with Y alone, in other stacks: −0.14 V for 0.1 nm of its oxide, and −0.22 V for 0.7 nm (Zheng et al., IEEE Transactions on Electron Devices, 2022).", "limits": "There is no silicon channel, gate metal or fixed charge, and the layer was put at the interface by hand. The potentials have no explicit long-range electrostatics. PET-MAD's energies favour large dipoles more than r²SCAN's do, so it probably exaggerates differences between layers. The slab's free faces can set its gap. The melt's height is fixed by an assumed volume for each oxide, which the added thickness mostly repeats.", "note": "This is one small glass. Its step scatters from glass to glass by 0.6 to 1.2 V, depending on the layer, so only the mean of many is a prediction. A state's shares are as the DFT code divides it among the atoms, and another division would give other shares.", "zero_of_the_shifts": "The blank only adds HfO₂ to HfO₂, which should shift nothing, yet its vacuum step lies 0.26 ± 0.05 V from that of the stack with no layer, for an unknown cause. So the zero of these shifts is unsure by about that much, and those from the blank were mostly more negative than the measured ones.", "threshold_shift_of_all_cells_V": {"mean": -0.611, "standard_error": 0.078, "cells": 128, "mean_from_the_stack_with_no_layer": -0.346}, "r2SCAN": {"vacuum_step_hafnia_less_silica_eV": -0.626, "slab_gap_eV": 4.311, "highest_filled_state_shares": {"O": 0.95, "Si": 0.0, "Hf": 0.03, "Y": 0.01, "Sr": 0.01}, "lowest_empty_state_shares": {"O": 0.39, "Si": 0.0, "Hf": 0.6, "Y": 0.0, "Sr": 0.0}, "threshold_shift_V": -0.967, "largest_force_left_eV_per_angstrom": 0.103, "dopants": {"Sr": {"effective_coordination_number": 4.65, "oxygen_bond_angstrom": 2.507, "share_of_its_oxygens_on_Si": 0.56, "share_of_its_oxygens_on_Hf": 0.44}, "Y": {"effective_coordination_number": 5.77, "oxygen_bond_angstrom": 2.306, "share_of_its_oxygens_on_Si": 0.28, "share_of_its_oxygens_on_Hf": 0.67}}, "Si_O_Si_bridges": 43, "oxygens_on_one_Si": 10, "O_O_bonds": 0}, "structure_from_the_learned_potentials": {"cell_angstrom": [10.5, 10.5, 29.0], "elements": "O O O Si O O Si O O Si Si Si O O Si Si O Si O Si O Si Si Si O O Si O Si O O O Si Si O O Si O O Si O O Si O O O O O O O O O O Si O Si Si O O Si O O O O O O O O Si O O O O O O O Hf Hf Hf Hf Hf Hf O Hf O Hf O O O O Hf O Hf O O O Hf O O Hf O O O O O O Hf Hf O O O O Hf Hf O O O O O O O O O O Hf O O O O O Hf Hf Hf Hf O Hf O Hf O O O O O Hf Y O O O O Y O Sr Sr Y O O Y Sr O O Sr O", "tags": "100100001000001110111101111100100010100001000010111100110001100001110101211222212111111212221122221122111111212121212111212221212211222212121221111111111111111111", "positions_angstrom": [[10.454, 0.576, 16.178], [1.394, 6.51, 7.464], [8.62, 4.161, 5.207], [9.712, 6.039, 10.52], [8.257, 10.079, 8.747], [5.277, 7.773, 5.679], [3.845, 8.242, 6.247], [9.301, 0.424, 6.645], [4.476, 8.457, 10.102], [4.896, 7.31, 8.957], [1.675, 0.043, 8.833], [8.517, 4.153, 8.335], [9.757, 8.275, 7.378], [2.667, 0.768, 7.796], [8.203, 10.06, 10.371], [6.928, 2.22, 11.115], [6.501, 2.67, 9.6], [6.628, 7.547, 6.533], [4.819, 5.966, 9.889], [4.128, 2.266, 11.491], [6.097, 3.534, 14.247], [8.185, 8.261, 11.957], [4.367, 3.67, 6.25], [1.8, 6.667, 12.072], [9.351, 9.334, 11.342], [4.541, 3.828, 11.413], [6.842, 4.451, 13.143], [8.686, 6.773, 11.543], [2.022, 5.938, 6.082], [6.277, 7.185, 8.1], [7.057, 9.01, 10.962], [3.202, 4.806, 6.115], [3.911, 0.792, 6.785], [8.727, 9.536, 7.296], [5.62, 1.55, 11.863], [3.847, 7.892, 7.851], [0.587, 2.086, 16.229], [3.892, 2.138, 5.827], [4.679, 3.568, 7.839], [0.535, 7.675, 8.185], [0.061, 2.708, 6.376], [7.475, 3.466, 11.966], [7.195, 4.681, 5.877], [7.486, 8.92, 6.465], [1.434, 8.998, 8.429], [0.747, 5.16, 5.365], [0.556, 5.652, 11.452], [3.81, 9.864, 6.004], [10.345, 7.073, 9.492], [8.025, 1.053, 10.952], [7.618, 8.296, 13.447], [3.029, 1.981, 12.576], [7.202, 4.192, 7.415], [10.064, 4.243, 6.026], [5.914, 5.641, 12.43], [3.249, 9.096, 10.986], [5.148, 2.332, 8.768], [7.341, 6.294, 5.816], [0.371, 0.977, 8.631], [4.634, 5.409, 11.424], [2.38, 10.352, 10.295], [2.702, 7.331, 5.492], [9.688, 4.899, 7.478], [8.979, 2.593, 8.452], [5.714, 4.137, 5.399], [3.756, 9.573, 12.427], [3.231, 5.892, 12.072], [8.797, 4.884, 9.796], [9.943, 1.676, 7.5], [4.009, 1.965, 9.885], [5.21, 1.019, 7.781], [1.346, 6.91, 13.589], [9.962, 0.813, 23.793], [9.955, 6.059, 15.981], [9.638, 8.622, 15.273], [1.213, 3.206, 21.777], [2.966, 4.623, 22.258], [1.213, 1.961, 23.365], [8.219, 7.205, 23.368], [8.097, 2.941, 19.65], [6.465, 4.624, 22.258], [10.042, 0.457, 18.45], [4.434, 9.692, 18.105], [8.427, 8.357, 19.624], [1.357, 10.065, 18.289], [3.003, 0.36, 17.217], [2.988, 4.304, 20.169], [8.224, 8.455, 21.786], [8.138, 4.03, 17.97], [1.215, 5.734, 21.978], [9.966, 9.869, 22.271], [1.216, 8.455, 21.785], [1.208, 3.166, 19.611], [10.008, 9.709, 20.152], [9.969, 8.502, 23.747], [2.964, 8.504, 23.741], [8.214, 1.958, 23.363], [2.963, 3.256, 23.733], [5.0, 6.834, 18.52], [6.428, 5.447, 18.173], [9.964, 3.254, 23.738], [4.714, 0.485, 21.974], [8.772, 9.438, 17.946], [6.493, 9.34, 19.857], [6.298, 1.801, 19.381], [6.663, 5.407, 16.237], [4.53, 8.437, 19.693], [2.993, 5.836, 18.224], [4.716, 5.738, 21.97], [1.392, 4.591, 18.244], [6.462, 3.255, 23.729], [1.306, 7.263, 17.91], [2.962, 9.872, 22.267], [6.216, 0.248, 17.824], [2.969, 6.061, 23.786], [6.48, 4.371, 20.079], [8.216, 0.482, 21.979], [10.077, 7.219, 19.838], [2.952, 1.926, 19.042], [4.601, 4.246, 18.03], [2.964, 0.815, 23.789], [2.897, 7.153, 19.833], [1.212, 0.483, 21.98], [4.712, 3.211, 21.775], [6.464, 9.872, 22.266], [9.752, 1.798, 19.889], [6.466, 6.061, 23.785], [4.88, 1.367, 16.856], [8.22, 3.206, 21.777], [8.217, 5.734, 21.974], [8.594, 10.224, 15.812], [4.555, 2.983, 19.608], [4.713, 1.961, 23.359], [4.717, 7.208, 23.364], [9.965, 6.059, 23.79], [9.966, 4.621, 22.263], [9.929, 4.313, 20.086], [1.216, 7.206, 23.369], [2.928, 5.956, 16.254], [6.467, 8.503, 23.738], [2.961, 9.62, 20.255], [4.715, 8.46, 21.782], [6.462, 0.815, 23.787], [1.286, 8.422, 19.636], [1.272, 7.621, 15.759], [7.864, 1.112, 14.619], [8.088, 1.309, 17.402], [6.711, 9.574, 16.215], [10.126, 3.064, 15.399], [9.973, 5.706, 18.237], [2.161, 1.972, 15.821], [1.948, 0.19, 13.638], [5.904, 10.202, 13.618], [7.846, 3.061, 15.757], [2.03, 7.975, 11.167], [0.498, 2.268, 17.842], [8.079, 6.926, 15.316], [0.004, 4.836, 13.893], [7.884, 6.819, 18.44], [8.134, 5.092, 13.91], [4.098, 3.804, 15.624], [2.59, 9.612, 15.747]]}, "structure_after_r2SCAN": {"cell_angstrom": [10.5, 10.5, 29.0], "elements": "O O O Si O O Si O O Si Si Si O O Si Si O Si O Si O Si Si Si O O Si O Si O O O Si Si O O Si O O Si O O Si O O O O O O O O O O Si O Si Si O O Si O O O O O O O O Si O O O O O O O Hf Hf Hf Hf Hf Hf O Hf O Hf O O O O Hf O Hf O O O Hf O O Hf O O O O O O Hf Hf O O O O Hf Hf O O O O O O O O O O Hf O O O O O Hf Hf Hf Hf O Hf O Hf O O O O O Hf Y O O O O Y O Sr Sr Y O O Y Sr O O Sr O", "tags": "100100001000001110111101111100100010100001000010111100110001100001110101211222212111111212221122221122111111212121212111212221212211222212121221111111111111111111", "positions_angstrom": [[10.323, 0.488, 15.717], [1.394, 6.51, 7.464], [8.62, 4.161, 5.207], [9.685, 6.036, 10.477], [8.257, 10.079, 8.747], [5.277, 7.773, 5.679], [3.845, 8.242, 6.247], [9.301, 0.424, 6.645], [4.53, 8.488, 10.071], [4.896, 7.31, 8.957], [1.675, 0.043, 8.833], [8.517, 4.153, 8.335], [9.757, 8.275, 7.378], [2.667, 0.768, 7.796], [8.217, 10.027, 10.362], [6.945, 2.16, 11.069], [6.519, 2.62, 9.556], [6.628, 7.547, 6.533], [4.733, 5.951, 9.827], [4.16, 2.23, 11.455], [6.003, 3.44, 13.97], [8.159, 8.242, 11.939], [4.367, 3.67, 6.25], [1.778, 6.598, 11.883], [9.345, 9.327, 11.374], [4.573, 3.788, 11.342], [6.788, 4.433, 12.976], [8.734, 6.76, 11.577], [2.022, 5.938, 6.082], [6.277, 7.185, 8.1], [7.09, 8.924, 10.846], [3.202, 4.806, 6.115], [3.911, 0.792, 6.785], [8.727, 9.536, 7.296], [5.63, 1.48, 11.781], [3.847, 7.892, 7.851], [0.453, 1.984, 15.858], [3.892, 2.138, 5.827], [4.679, 3.568, 7.839], [0.535, 7.675, 8.185], [0.061, 2.708, 6.376], [7.478, 3.464, 11.826], [7.195, 4.681, 5.877], [7.486, 8.92, 6.465], [1.434, 8.998, 8.429], [0.747, 5.16, 5.365], [0.567, 5.553, 11.272], [3.81, 9.864, 6.004], [10.278, 7.105, 9.466], [8.068, 1.026, 10.923], [7.468, 8.316, 13.37], [3.09, 1.95, 12.568], [7.202, 4.192, 7.415], [10.064, 4.243, 6.026], [5.889, 5.658, 12.298], [3.226, 9.025, 10.903], [5.148, 2.332, 8.768], [7.341, 6.294, 5.816], [0.371, 0.977, 8.631], [4.59, 5.371, 11.348], [2.345, 10.33, 10.303], [2.702, 7.331, 5.492], [9.688, 4.899, 7.478], [8.979, 2.593, 8.452], [5.714, 4.137, 5.399], [3.613, 9.441, 12.382], [3.179, 5.782, 12.023], [8.734, 4.91, 9.772], [9.943, 1.676, 7.5], [3.987, 1.948, 9.854], [5.21, 1.019, 7.781], [1.232, 6.962, 13.325], [9.79, 0.656, 23.361], [9.823, 6.027, 15.694], [9.611, 8.542, 14.899], [1.041, 3.049, 21.345], [2.793, 4.467, 21.827], [1.041, 1.804, 22.933], [8.046, 7.049, 22.936], [7.949, 2.795, 19.224], [6.293, 4.468, 21.826], [9.881, 0.306, 18.046], [4.293, 9.577, 17.702], [8.262, 8.212, 19.179], [1.193, 9.896, 17.839], [2.88, 0.276, 16.849], [2.825, 4.154, 19.74], [8.052, 8.298, 21.354], [7.971, 3.913, 17.548], [1.042, 5.577, 21.546], [9.793, 9.713, 21.839], [1.044, 8.298, 21.353], [1.062, 3.028, 19.194], [9.834, 9.559, 19.723], [9.796, 8.345, 23.316], [2.792, 8.347, 23.309], [8.042, 1.802, 22.931], [2.79, 3.099, 23.302], [4.833, 6.698, 18.129], [6.247, 5.317, 17.761], [9.791, 3.098, 23.307], [4.541, 0.328, 21.543], [8.655, 9.273, 17.506], [6.34, 9.205, 19.425], [6.132, 1.669, 18.943], [6.393, 5.341, 15.849], [4.36, 8.302, 19.276], [2.83, 5.698, 17.818], [4.544, 5.581, 21.538], [1.24, 4.428, 17.813], [6.29, 3.098, 23.297], [1.162, 7.094, 17.556], [2.79, 9.715, 21.836], [6.082, 0.102, 17.442], [2.797, 5.904, 23.355], [6.303, 4.219, 19.656], [8.044, 0.325, 21.547], [9.888, 7.072, 19.434], [2.827, 1.787, 18.594], [4.443, 4.099, 17.603], [2.792, 0.658, 23.358], [2.742, 7.014, 19.441], [1.04, 0.326, 21.548], [4.539, 3.055, 21.343], [6.292, 9.716, 21.835], [9.563, 1.63, 19.49], [6.294, 5.905, 23.354], [4.784, 1.177, 16.355], [8.048, 3.049, 21.345], [8.044, 5.578, 21.543], [8.482, 10.088, 15.384], [4.415, 2.865, 19.196], [4.54, 1.804, 22.927], [4.545, 7.051, 22.933], [9.793, 5.903, 23.359], [9.794, 4.464, 21.831], [9.766, 4.144, 19.656], [1.044, 7.05, 22.938], [2.759, 5.841, 15.86], [6.295, 8.347, 23.307], [2.788, 9.487, 19.816], [4.543, 8.303, 21.351], [6.29, 0.658, 23.356], [1.123, 8.279, 19.226], [1.145, 7.636, 15.455], [7.732, 1.006, 14.25], [7.979, 1.16, 17.029], [6.614, 9.401, 15.879], [10.0, 2.998, 15.073], [9.831, 5.562, 17.851], [2.027, 1.884, 15.473], [1.723, 0.151, 13.339], [5.593, 10.155, 13.654], [7.725, 2.93, 15.412], [2.088, 7.821, 10.885], [0.343, 2.108, 17.469], [7.912, 6.878, 15.184], [-0.078, 4.857, 13.714], [7.722, 6.717, 17.918], [8.055, 5.033, 13.78], [3.928, 3.701, 15.177], [2.476, 9.554, 15.364]]}, "run_times": ["melt and quench of 2 cells with the learned potential PET-MAD, 64 runs (162 atoms): 1,998 to 7,492 s each on 4 vCPUs (AMD EPYC, Intel Xeon).", "r²SCAN relaxation, 128 runs (162 atoms): 122 to 1,138 s each on 16 vCPUs (AMD EPYC, Intel Xeon).", "HSE06 single point, 4 runs (162 atoms): 464 to 1,174 s each on 16 vCPUs (AMD EPYC, Intel Xeon)."]}